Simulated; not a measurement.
{"formula": "MgAu4Al", "space_group": "C2/m", "property": "optical response and colour of a metal", "method": {"name": "r²SCAN", "program": "dft", "known_error": "In our tests on 21 metals, its reflectance near 633 nm missed the measured one by 4 percentage points in the median, but by 19 to 28 in copper, TiN and AuAl₂, and in an earlier test by 38 in VN."}, "notes": ["The spectrum is that of independent particles, without local fields or spin–orbit coupling. The free electrons' damping isn't calculated, but taken as 0.1 eV. The transitions between bands are smeared by 0.1 eV, and their lifetimes, which would smooth peaks and dips, are left out.", "A reflectance is a flat surface's at normal incidence, and the colour is that of its mirror reflection in daylight. They and ε are means over polarisations. The film is free-standing and has that mean ε, and the sunlight is AM1.5G. The sphere is far smaller than the wavelength, and a value for a range is a mean over photon energy.", "r²SCAN puts the filled d bands of Au too high, so any transitions from them begin too low, in a true metal by some tenths of an eV.", "The lowest plasmon is taken as the first energy at which ε₁ rises through zero with an ε₂ under 2, or under 5 if that zero is sharp."], "values": {"unscreened_plasma_energy_of_free_electrons_eV": 7.27, "least_unscreened_plasma_energy_over_polarisations_eV": 6.87, "polarisation_of_plasmon_and_onset": "in the direction in which the crystal conducts best", "lowest_plasmon_eV": null, "interband_onset_eV": null, "reflectance_percent": {"450 nm": 57, "550 nm": 63, "633 nm": 74, "650 nm": 76}, "permittivity_at_633_nm": {"ε1": -13, "ε2": 9.7}, "interband_ε2": {"0.5 eV": 69, "0.75 eV": 44, "1 eV": 38, "1.25 eV": 23, "1.5 eV": 18, "2 eV": 9.0, "3 eV": 10, "5 eV": 4.1}, "plasmonic_quality_−ε1/ε2_at_633_nm": 1.4, "colour_CIELAB": {"L*": 84, "a*": 5, "b*": 7, "C*": 8}, "sunlight_absorbed_by_an_opaque_piece_percent": 25, "daylight_through_a_10_nm_film_percent": 35, "width_of_hyperbolic_range_eV": 0.0, "absorption_of_a_small_sphere_in_water_um2_per_um3": {"400 to 700 nm": 21, "700 to 1350 nm": 2.6}, "mean_interband_ε2_from_800_to_2500_nm": 37}, "structure": {"cell": {"a": 9.701, "b": 3.276, "c": 6.841, "beta": 110.85}, "sites": [["Mg", "2a", 0, 0, 0], ["Au", "4i", 0.3316, 0, 0.1819], ["Au", "4i", 0.3547, 0, 0.6596], ["Al", "2c", 0, 0, 0.5]], "relaxed_in": "r²SCAN", "starting_structure": "a guess, made by putting other elements into another crystal's structure, and relaxing or resizing it with learned potentials"}, "ground_state": {"method": "r²SCAN", "program": "dft", "energy_above_hull_meV_per_atom": 7, "magnetic_order": "none"}, "notes_on_the_results": {"notes": ["The free electrons' plasma energy is 7.27 eV (7.6 along b, 7.3 at 40° from c and 6.9 at 20° from a). The plasmon is given for light polarised in the direction in which the crystal conducts best. That polarisation's ε₁ first rises through zero at 5.73 eV, but with an ε₂ of 3.6 that is too damped to count as a plasmon. With such a loss a zero counts only if its width is under a fifth of its energy, and this one's width is 4.45 eV. That polarisation has no plasmon up to 21 eV.", "Up to 8 eV, the mean ε₂ of the transitions between bands has a local peak of 11 at 2.7 eV. For light polarised in the direction in which the crystal conducts best, the ε₂ of the transitions between bands is already over 1 at 0.3 eV, the lowest energy that is looked at, so no onset is given.", "At 633 nm, by axis, ε is −16 + 8.4i along b, −15 + 9.3i at 6° from c and −8.7 + 11i nearly perpendicular to the bc plane. Depending on the polarisation, the reflectance runs from 64 to 81%, a contrast of 16 points by the unrounded values.", "Between 0.5 and 5 eV, a small sphere of it in water absorbs with its most prominent peak at 4.88 eV, where its cross-section for each volume is 107 μm² per μm³ and ε is −1.8 + 3.8i for the polarisation that absorbs most. The sphere's plasmon needs ε₁ near −3.5 and a small ε₂.", "From 7.49 eV to 8 eV, the highest that is looked at, ε₁ is negative for one polarisation and positive for another, and that is the widest of several such stretches. But to count as hyperbolic it has to be larger in size than ε₂ in both, and no such range is 0.05 eV wide. Within that stretch it comes nearest at 7.92 eV, where ε is −0.85 + 4.1i perpendicular to the bc plane and 0.20 + 3.5i along c."]}, "run_times": {"this_property": ["r²SCAN single point with independent-particle optics (6 atoms, 600 k-points, 77 bands, k·p interpolation between the k-points): 86 s on 4 vCPUs (AMD EPYC)."]}}